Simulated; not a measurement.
{"formula": "NaEuMnH6", "space_group": "F-43m", "property": "magnetic ground state among collinear orders", "method": {"name": "r²SCAN", "program": "dft", "known_error": "On insulators without a U in our tests, it told rightly whether a magnet has a net moment or is an antiferromagnet in 124 of 135, missed measured ordered moments by 0.4 μB on average, and gave an order to 9 of 22 that really have none. Its competing phases and elements may have used any of our builds. Put on one zero, their energies agreed within 0.13 meV per atom in nine of ten, but about one magnetic run in fifty ended in another state."}, "notes": ["The moments are spins alone, and a site's is that within a sphere whose radius is about 0.4 of its atom's shortest bond.", "r²SCAN can make the volume of a compound of divalent Eu 5% too small.", "r²SCAN puts europium's filled 4f states too high, so the real gap may be much wider than r²SCAN's."], "caution": "Some of these results are doubtful; see the notes after them.", "values": {"magnetic_order": "ferrimagnetic", "kind_of_order_is_decided_in_this_method": true, "net_moment_μB_per_formula_unit": 5.0, "magnetisation_T": 0.62, "site_moments_μB": {"Eu": 6.61, "Mn": -1.4}, "list_of_orders_from_another_structure_or_filling": [{"order": "spins opposed in 2/3 of the Mn–Mn pairs at 5.13 Å, 2/3 of the Eu–Eu pairs at 5.13 Å and half of the Eu–Mn pairs at 3.14 Å", "energy_meV_per_magnetic_atom": -165}, {"order": "spins opposed in half of the Mn–Mn pairs at 5.13 Å, half of the Eu–Eu pairs at 5.13 Å and 1/4 of the Eu–Mn pairs at 3.14 Å", "energy_meV_per_magnetic_atom": -147}, {"order": "spins opposed in 2/3 of the Mn–Mn pairs at 5.13 Å, none of the Eu–Eu pairs at 5.13 Å and half of the Eu–Mn pairs at 3.14 Å", "energy_meV_per_magnetic_atom": -140}, {"order": "the ground state's order (spins opposed in none of the Mn–Mn pairs at 5.13 Å, none of the Eu–Eu pairs at 5.13 Å and all of the Eu–Mn pairs at 3.14 Å)", "energy_meV_per_magnetic_atom": -116}, {"order": "parallel spins", "energy_meV_per_magnetic_atom": 0}]}, "structure": {"cell": {"a": 7.212}, "sites": [["Na", "4a", 0, 0, 0], ["Eu", "4b", 0.5, 0.5, 0.5], ["Mn", "4c", 0.25, 0.25, 0.25], ["H", "24g", 0.0224, 0.25, 0.25]], "relaxed_in": "r²SCAN", "starting_structure": "a calculated one, made by putting other elements into a structure from the Materials Project or the Crystallography Open Database and relaxing it with the learned potential PET-OMat"}, "ground_state": {"method": "r²SCAN", "program": "dft", "energy_above_hull_meV_per_atom": 0}, "notes_on_the_results": {"notes": ["By their coarse meshes of k-points, the list's energies can be several meV off.", "The runs in the list of orders had another structure, spin state or filling of the orbitals than the ground state, so their energies don't measure the coupling of its spins.", "Spins are opposed in all of the Eu–Mn pairs at 3.12 Å.", "This is the lowest state found from 13 collinear starts. The list's distances and energies, per Eu or Mn atom, are from rougher runs with fewer k-points, on the structure to which parallel spins first relaxed. With the two compared states relaxed and with the full k-points, this state lies 76 meV per Eu or Mn atom below parallel spins. The order that is lowest in the list ends 29 meV per Eu or Mn atom above this one. The list leaves out further states, from −124 up.", "Parallel spins gain 122 meV per Eu or Mn atom by a distortion that changes the crystal's symmetry, to which an opposed order led, and the comparison allows for that.", "A distortion to a lower symmetry strains the crystal by up to 1.0% and shifts atoms by up to 0.03 Å, which is averaged out in the structure that is given. Before that averaging, Eu has 12 H (2 at 2.54, 2 at 2.55 and 8 at 2.56 Å)."]}}